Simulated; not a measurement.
{"formula": "CuInTe2", "space_group": "I-42d", "property": "the gap and the moments in a hybrid functional", "method": {"name": "a hybrid functional, starting from the crystal as relaxed in r²SCAN+rVV10", "program": "dft", "settings": {"hybrid": "r2SCAN0"}, "run_in": "r²SCAN0", "as_run": ["The DFT code calculated the crystal as relaxed in r²SCAN+rVV10, with no atom moved, in r²SCAN0, which has 25% exact exchange at every range, with the rest of exchange and correlation from r²SCAN."], "in_general": "Bands and any moments are made self-consistent in the hybrid from the ground state's magnetic order, with atoms held and without spin–orbit coupling. The less a crystal screens, the more exact exchange it needs. In our tests against 125 nonmagnetic solids' measured gaps, HSE06 was mostly nearer where PBE0 gave under 5 eV, which averaged 0.5 too wide. PBE0 was nearer above. Beyond 6.5 eV both fell short. The DFT code gives the levels and the moments, and our own scripts find the band edges among them.", "caveats": ["Spin–orbit coupling, which is left out, may narrow this gap. In our tests on 257 tellurides, pooled over methods from PBE and r²SCAN to hybrids and G₀W₀, it took 0.2 eV off the gap in the median, and up to 0.6."]}, "notes": ["The DFT code calculated the crystal as relaxed in r²SCAN+rVV10, with no atom moved, in r²SCAN0, which has 25% exact exchange at every range, with the rest of exchange and correlation from r²SCAN."], "values": {"band_gap_by_r²SCAN0_in_eV": 1.85}, "structure": {"cell": {"a": 6.199, "c": 12.415}, "sites": [["Cu", "4a", 0, 0, 0], ["In", "4b", 0, 0, 0.5], ["Te", "8d", 0.2156, 0.25, 0.125]], "relaxed_in": "r²SCAN+rVV10", "starting_structure": "a measured one from the Crystallography Open Database"}, "notes_on_the_results": {"notes": ["Band gap (r²SCAN0): 1.85 eV, direct, at Γ. Spin–orbit coupling, which is left out, may narrow this gap. In our tests on 257 tellurides, pooled over methods from PBE and r²SCAN to hybrids and G₀W₀, it took 0.2 eV off the gap in the median, and up to 0.6. r²SCAN+rVV10's own gap is 0.46 eV, and direct."]}, "run_times": {"this_calculation": ["r²SCAN0 single point (8 atoms, 75 k-points): 62 s on 16 vCPUs (AMD EPYC).", "r²SCAN0 single point with band energies (8 atoms, 75 k-points, bands at 1 k-point): 79 s on 16 vCPUs (Intel Xeon).", "Together these used 38 vCPU-minutes."]}}